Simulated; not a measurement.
{"formula": "Co2NbGa", "space_group": "P6_3/mmc", "property": "Bader charges", "method": {"name": "r²SCAN, with Bader's analysis of the density", "program": "our DFT code", "known_error": "In our tests on over 100 crystals, our DFT code's and VASP's mean charges of an element differed by 0.01 e in the median, and by about 0.3 e at most, in perchlorates, where our DFT code's match a calculation with all the electrons."}, "notes": ["A Bader charge is not an oxidation state: in a salt it's usually smaller, and in an alloy it also counts how the atoms share the space.", "Our own script averages the atoms' charges, and gives any maximum of the density on a bond between two like atoms of a non-metal or metalloid to those atoms.", "Electrons between the atoms, as in an electride, count as an atom's unless the density has a maximum there.", "The remaining notes are on the crystal's structure and ground state.", "r²SCAN puts the magnetic metals Cr, Fe and Co too low in energy beside many of their compounds, so one that has been made can seem unstable, most of all where that element is among its competing phases.", "r²SCAN can give a metal moments that are too large, or that the real one lacks, and can choose the wrong order."], "caution": "The crystal's structure or ground state is in some doubt; see the notes after the results.", "structure": {"cell": {"a": 4.047, "c": 7.678}, "sites": [["Co", "4f", "1/3", "2/3", 0.5977], ["Nb", "2c", "1/3", "2/3", 0.25], ["Ga", "2a", 0, 0, 0]], "relaxed_in": "r²SCAN", "starting_structure": "a calculated one from the Open Quantum Materials Database"}, "values": {"mean_charges_e": {"Co": -0.61, "Nb": 1.19, "Ga": 0.02}, "mean_basin_volumes_Å3": {"Co": 13.3, "Nb": 13.9, "Ga": 13.8}}, "ground_state": {"method": "r²SCAN", "program": "our DFT code", "energy_above_hull_meV_per_atom": 122, "magnetic_order": "antiferromagnetic"}, "notes_on_the_results": {"notes": ["The remaining notes are on the crystal's structure and ground state.", "The crystal lies 122 meV per atom above another structure of this formula, a measured one (COD 1524143) in space group Fm-3m.", "In its magnetic order, a distortion strains the crystal by up to 0.6%, which is averaged out in the structure that is given."]}, "run_times": {"this_property": ["Our DFT code, r²SCAN single point with Bader charges (16 atoms, 384 k-points, spin-polarised): 36 s on 16 vCPUs (AMD EPYC)."]}}